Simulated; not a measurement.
{"formula": "Sr2Mg6Zn", "space_group": "C2/m", "property": "Bader charges", "method": {"name": "r²SCAN, with Bader's analysis of the density", "program": "our DFT code", "known_error": "In our tests on over 100 crystals, our DFT code's and VASP's mean charges of an element differed by 0.01 e in the median, and by about 0.3 e at most, in perchlorates, where our DFT code's match a calculation with all the electrons."}, "notes": ["Sites are numbered by element in the order of the structure's list, and are given only where an element's atoms differ by 0.05 e or more.", "A Bader charge is not an oxidation state: in a salt it's usually smaller, and in an alloy it also counts how the atoms share the space.", "Our own script averages the atoms' charges, and gives any maximum of the density on a bond between two like atoms of a non-metal or metalloid to those atoms.", "Electrons between the atoms, as in an electride, count as an atom's unless the density has a maximum there."], "structure": {"cell": {"a": 10.539, "b": 6.66, "c": 7.142, "beta": 97.72}, "sites": [["Sr", "4i", 0.339, 0, 0.1161], ["Mg", "4i", 0.1294, 0, 0.6926], ["Mg", "8j", 0.1148, 0.2656, 0.3552], ["Zn", "2a", 0, 0, 0]], "relaxed_in": "r²SCAN", "starting_structure": "a calculated one from the Alexandria database"}, "values": {"mean_charges_e": {"Sr": 1.22, "Mg": -0.03, "Zn": -2.29}, "charges_of_unlike_sites_e": {"Mg1": -0.13, "Mg2": 0.02}, "mean_basin_volumes_Å3": {"Sr": 23.6, "Mg": 25.8, "Zn": 46.7}}, "ground_state": {"method": "r²SCAN", "program": "our DFT code", "energy_above_hull_meV_per_atom": 75, "magnetic_order": "none"}, "run_times": {"this_property": ["Our DFT code, r²SCAN single point with Bader charges (9 atoms, 384 k-points): 19 s on 16 vCPUs (Intel Xeon)."]}}